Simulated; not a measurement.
{"formula": "KGaAl2Br8", "space_group": "R-3", "property": "spin–orbit splittings at the band edges", "method": {"name": "r²SCAN with spin–orbit coupling", "program": "dft", "known_error": "In our tests on 11 semiconductors with no atom heavier than tellurium, r²SCAN's split-off energies were typically 5% under the measured ones (in Carrier and Wei, arXiv:cond-mat/0403409), while its gaps are usually too narrow, and its spin splittings have had only one test against measurement (Sakano et al., arXiv:1205.3005)."}, "notes": ["The bands, and so the gap, were made self-consistent with spin–orbit coupling, with no atom moved.", "The crystal has an inversion, which with time reversal keeps every level twofold, so no band's spins are split.", "Coordinates of k are in the reciprocal axes of the conventional cell.", "The remaining notes are on the crystal's structure and ground state.", "The gap of a halide in r²SCAN+rVV10 is typically 25 to 35% too narrow, by our tests."], "structure": {"cell": {"a": 6.852, "c": 28.527}, "sites": [["K", "3a", 0, 0, 0], ["Ga", "3b", 0, 0, 0.5], ["Al", "6c", 0, 0, 0.2557], ["Br", "6c", 0, 0, 0.3362], ["Br", "18f", -0.0058, 0.3716, 0.4373]], "relaxed_in": "r²SCAN+rVV10", "starting_structure": "a calculated one from the Alexandria database"}, "values": {"r²SCAN_gap_without_the_coupling_eV": 4.15, "r²SCAN_gap_with_the_coupling_eV": 4.13, "valence_top_at": "near k = (0.04, 0.21, 0.08)", "conduction_bottom_at": "zone-boundary point k = (0, 0, 1.5)", "valence_spin_splitting_meV": 0, "valence_spin_splitting_coefficient_α_eV_Å": 0, "conduction_spin_splitting_meV": 0, "conduction_spin_splitting_coefficient_α_eV_Å": 0}, "ground_state": {"method": "r²SCAN+rVV10", "program": "dft", "energy_above_hull_meV_per_atom": 23, "magnetic_order": "none"}, "notes_on_the_results": {"notes": ["Without the coupling, neither edge is a threefold level that lies clear of the other bands, so no split-off energy is given."]}, "run_times": {"this_property": ["r²SCAN single point, 2 runs (12 atoms): 8 s (32 k-points) and 13 s (108 k-points) on 4 vCPUs (Intel Xeon).", "r²SCAN single point with band energies (12 atoms, 32 k-points, bands at 52 k-points): 7 s on 16 vCPUs (Intel Xeon).", "r²SCAN single point with band energies (12 atoms, 32 k-points, bands at 18 k-points): 13 s on 4 vCPUs (Intel Xeon).", "r²SCAN+SOC single point with band energies (12 atoms, 32 k-points, with a search for the band edges over many further k-points): 12 s on 16 vCPUs (Intel Xeon).", "Together these used 7.3 vCPU-minutes."]}}